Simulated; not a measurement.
{"formula": "Cs2KGdF6", "space_group": "I4/m", "property": "Bader charges", "method": {"name": "r²SCAN, with Bader's analysis of the density", "program": "our DFT code", "known_error": "In our tests on over 100 crystals, our DFT code's and VASP's mean charges of an element differed by 0.01 e in the median, and by about 0.3 e at most, in perchlorates, where our DFT code's match a calculation with all the electrons."}, "notes": ["A Bader charge is not an oxidation state: in a salt it's usually smaller, and in an alloy it also counts how the atoms share the space.", "Our own script averages the atoms' charges, and gives any maximum of the density on a bond between two like atoms of a non-metal or metalloid to those atoms.", "The remaining notes are on the crystal's structure and ground state.", "The gap of a halide in r²SCAN is typically 25 to 35% too narrow, by our tests.", "r²SCAN can choose the wrong magnetic order, or give one to a crystal that really has none."], "caution": "The crystal's structure or ground state is in some doubt; see the notes after the results.", "structure": {"cell": {"a": 6.675, "c": 9.617}, "sites": [["Cs", "4d", 0, 0.5, 0.25], ["K", "2a", 0, 0, 0], ["Gd", "2b", 0, 0, 0.5], ["F", "4e", 0, 0, 0.2693], ["F", "8h", 0.2242, 0.3154, 0]], "relaxed_in": "r²SCAN", "starting_structure": "a calculated one from the Open Quantum Materials Database"}, "values": {"mean_charges_e": {"Cs": 0.92, "K": 0.89, "Gd": 2.29, "F": -0.84}, "mean_basin_volumes_Å3": {"Cs": 36.8, "K": 18.7, "Gd": 14.4, "F": 17.9}}, "ground_state": {"method": "r²SCAN", "program": "our DFT code", "energy_above_hull_meV_per_atom": 0, "magnetic_order": "ferromagnetic", "kind_of_order_is_decided_in_this_method": false}, "notes_on_the_results": {"notes": ["The remaining notes are on the crystal's structure and ground state.", "The crystal's relaxation began in space group P-1 with 10 atoms in the primitive cell, and ended within 0.03 Å of the higher symmetry of space group I4/m.", "The magnetic order is undecided, since the lowest states are too close to rank with confidence."]}, "run_times": {"this_property": ["Our DFT code, r²SCAN single point with Bader charges (10 atoms, 6×6×6 k-mesh, spin-polarised): 85 s on 16 vCPUs (Intel Xeon)."]}}